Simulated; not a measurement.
{"material": "amorphous SiO₂/largely crystalline HfO₂ with an oxide layer of 50% Gd and 50% La, at 10.9×10¹⁴ cations/cm²", "family": "thinner and thicker dipole layers between amorphous silica and largely crystalline hafnia", "design": {"dopant": "Gd", "codopant": "La", "share": 50, "cations": 12}, "added_cations_1e14_per_cm2": {"Gd": 5.44, "La": 5.44}, "method": "Learned potentials made this structure. NEP89 quenched the two films, and PET-MAD relaxed them, and then, with every mass set to 25 u, melted the middle of the stack at 5000 K, held it at 3200 K for 4.5 ps, cooled it to 1400 K in 9 ps and then to 100 K, and relaxed it. r²SCAN in VASP at 420 eV (PAW, Γ point, dipole correction) then relaxed it for up to 12 steps, towards 0.12 eV/Å. Atoms tagged 0 stayed where the potentials put them, and those tagged 2 moved as one body. A threshold shift is the vacuum step of a blank, which is the same stack with a layer of HfO₂, less this stack's. The learned potential is poor for open 4f shells, so it melted Y in place of Gd, and only the DFT relaxation tells the two apart. There Gd is trivalent, with its 4f electrons held in the core, so their levels are left out of the gap. Our DFT code has no PAW file of Eu, Gd or Yb with 4f in the core, so VASP calculated these cells. The undoped ones are our DFT code's. The blank's layer has as many cations as this one. What HSE06 adds to the blank is taken from a blank with eight. No cell was tested for whether bonds still join the silica to the hafnia.", "check_against_measurements": "At this dose the method failed its check. With La, Al and Y, mean shifts from the blank were 0.37 V off, where predicting no shift gives 0.29, though the three came out in the measured order. From the stack with no layer, which wasn't the check's zero, they were 0.20 V off. The measured values were interpolated or scaled from other doses, and the other elements and quantities are unchecked at this one. Measured with Gd alone, in other stacks: about −0.35 V from a cap of unknown dose, though +0.11 V without the gate's silicon overlayer (Caraveo-Frescas et al., Applied Physics Letters, 2012). Measured with La alone, in other stacks: −55 mV for each 10¹⁴/cm² (Suarez-Segovia et al., IEEE Electron Device Letters), and −0.35 V from a cap of unknown dose (Sato et al., VLSI Symposium 2008).", "limits": "There is no silicon channel, gate metal or fixed charge, and the layer was put at the interface by hand. The potentials have no explicit long-range electrostatics. PET-MAD's energies favour large dipoles more than r²SCAN's do, so it probably exaggerates differences between layers. The slab's free faces can set its gap. The melt's height is fixed by an assumed volume for each oxide, which the added thickness mostly repeats.", "note": "This is one small glass. Its step scatters from glass to glass by 0.6 to 1.2 V, depending on the layer, so only the mean of many is a prediction. A state's shares are of its weight inside VASP's PAW spheres, and another division would give other shares.", "zero_of_the_shifts": "The blank only adds HfO₂ to HfO₂, which should shift nothing, yet its vacuum step lies 0.41 ± 0.05 V from that of the stack with no layer, for an unknown cause. So the zero of these shifts is unsure by about that much, and those from the blank were mostly more negative than the measured ones.", "threshold_shift_of_all_cells_V": {"mean": -0.717, "standard_error": 0.077, "cells": 127, "mean_from_the_stack_with_no_layer": -0.307}, "r2SCAN": {"vacuum_step_hafnia_less_silica_eV": -0.86, "slab_gap_eV": 3.669, "highest_filled_state_shares": {"O": 0.95, "Si": 0.0, "Hf": 0.01, "Gd": 0.01, "La": 0.03}, "lowest_empty_state_shares": {"O": 0.15, "Si": 0.0, "Hf": 0.85, "Gd": 0.0, "La": 0.0}, "threshold_shift_V": -0.985, "largest_force_left_eV_per_angstrom": 0.213, "dopants": {"Gd": {"effective_coordination_number": 5.09, "oxygen_bond_angstrom": 2.286, "share_of_its_oxygens_on_Si": 0.36, "share_of_its_oxygens_on_Hf": 0.57}, "La": {"effective_coordination_number": 5.12, "oxygen_bond_angstrom": 2.42, "share_of_its_oxygens_on_Si": 0.29, "share_of_its_oxygens_on_Hf": 0.64}}, "Si_O_Si_bridges": 42, "oxygens_on_one_Si": 12, "O_O_bonds": 0}, "structure_from_the_learned_potentials": {"cell_angstrom": [10.5, 10.5, 31.0], "elements": "O O Si O O O O Si Si O O Si O O O Si O O Si Si Si O O Si O O O Si O O Si Si O O O O O Si Si O O O Si Si O O Si O O Si O O O O O O O O O Si O Si Si O O O O Si Si O O Si O Hf O Hf O Hf Hf O O Hf Hf O O O O Hf O O O O O O O Hf O Hf O Hf O Hf O O Hf O O Hf O O O Hf O Hf O O O O O Hf O O O Hf O O O O Hf Hf O Hf Hf Hf O O O Hf O O O O O Hf Gd O Gd Gd O O O O La Gd O O O O La O O Gd O O La O La La O O La Gd O O", "tags": "011101000101001110010010000011001100010010101110111010100001101011110111112211121121222211222112111112122111222222221111121112121221121222211222111111111111111111111111111111", "positions_angstrom": [[2.293, 9.936, 7.424], [7.617, 0.414, 10.656], [5.76, 7.845, 11.812], [3.899, 5.997, 13.22], [10.026, 10.475, 7.63], [1.41, 5.574, 13.331], [7.614, 9.796, 6.321], [3.198, 8.731, 6.83], [0.568, 2.601, 8.897], [5.472, 2.953, 14.108], [9.346, 1.275, 5.533], [4.066, 10.314, 11.957], [1.461, 1.271, 8.905], [9.196, 4.045, 5.664], [5.038, 0.318, 10.752], [6.674, 5.925, 9.923], [8.095, 6.47, 10.385], [6.15, 9.936, 8.476], [1.002, 10.329, 8.324], [5.809, 2.951, 10.284], [3.392, 6.002, 7.706], [3.493, 7.612, 7.983], [6.613, 7.343, 13.046], [0.441, 7.893, 6.03], [5.853, 1.203, 6.515], [0.282, 7.858, 7.671], [1.754, 5.787, 7.773], [6.083, 5.442, 6.972], [0.161, 6.448, 10.085], [6.522, 8.648, 10.649], [0.398, 6.431, 8.482], [9.341, 2.633, 6.453], [6.593, 4.34, 10.108], [4.242, 3.223, 10.666], [2.081, 8.043, 5.758], [0.166, 2.857, 7.355], [4.703, 9.292, 6.348], [3.105, 4.217, 9.997], [6.062, 10.117, 6.86], [10.09, 9.16, 5.449], [5.387, 0.722, 15.565], [6.029, 2.026, 8.975], [6.881, 0.467, 16.312], [9.2, 10.286, 6.224], [0.952, 9.343, 9.688], [1.692, 3.591, 9.606], [1.392, 9.2, 11.27], [9.614, 5.577, 7.886], [0.308, 9.735, 12.314], [5.375, 1.342, 14.061], [9.911, 2.605, 9.992], [6.267, 6.156, 8.415], [6.701, 0.404, 17.9], [4.55, 5.86, 6.505], [2.599, 10.3, 11.377], [10.116, 6.56, 5.518], [7.469, 5.895, 6.199], [5.995, 3.833, 6.976], [8.076, 2.392, 7.433], [6.339, 10.127, 10.044], [4.561, 8.8, 12.347], [9.087, 5.544, 6.309], [7.505, 1.259, 12.045], [3.85, 4.76, 8.676], [2.059, 7.751, 11.788], [4.049, 0.803, 13.252], [5.496, 6.416, 10.989], [2.507, 6.27, 12.363], [6.465, 2.39, 7.458], [6.577, 2.554, 11.66], [2.731, 5.361, 11.029], [9.471, 6.293, 11.269], [4.218, 3.567, 16.661], [8.355, 7.905, 21.577], [4.709, 0.546, 23.542], [8.201, 1.807, 25.121], [4.59, 8.451, 19.801], [9.975, 3.87, 18.556], [8.252, 2.686, 21.612], [6.447, 2.958, 25.55], [3.048, 9.156, 21.901], [4.598, 7.106, 17.879], [9.947, 4.393, 24.019], [6.341, 6.548, 20.993], [4.708, 5.795, 23.536], [9.954, 0.517, 25.495], [1.197, 0.551, 23.537], [4.703, 7.055, 25.118], [6.727, 1.39, 21.131], [8.176, 3.859, 19.895], [9.956, 8.208, 25.548], [8.204, 8.523, 23.735], [4.706, 8.522, 23.729], [6.045, 5.423, 18.187], [6.722, 5.299, 14.827], [4.702, 1.808, 25.121], [1.364, 8.319, 19.864], [4.846, 2.294, 21.532], [2.184, 0.512, 18.183], [1.028, 2.389, 21.579], [2.941, 6.585, 21.532], [1.198, 1.808, 25.12], [8.702, 7.332, 15.345], [1.198, 3.275, 23.728], [1.2, 7.058, 25.115], [9.951, 9.144, 21.954], [9.893, 6.671, 21.362], [9.796, 2.361, 16.036], [6.457, 0.517, 25.492], [4.7, 3.269, 23.726], [2.95, 5.766, 25.48], [9.954, 9.645, 24.021], [8.196, 5.801, 23.538], [2.949, 4.388, 24.016], [8.198, 3.274, 23.73], [1.192, 5.798, 23.535], [1.034, 3.343, 19.829], [2.962, 2.943, 21.944], [2.949, 5.775, 18.108], [2.884, 9.862, 19.835], [9.685, 1.832, 18.091], [2.951, 8.205, 25.546], [8.24, 8.789, 19.785], [4.618, 7.629, 21.685], [1.57, 0.627, 20.697], [6.451, 5.766, 25.494], [10.272, 5.932, 18.582], [6.451, 8.207, 25.551], [1.365, 7.024, 17.982], [6.456, 9.641, 24.024], [8.209, 0.55, 23.539], [1.147, 7.547, 21.699], [6.38, 4.796, 20.035], [6.449, 4.392, 24.02], [8.925, 1.431, 12.714], [9.948, 2.959, 25.548], [2.951, 0.516, 25.488], [8.202, 7.055, 25.122], [2.95, 2.957, 25.546], [0.92, 3.469, 17.027], [6.404, 3.83, 21.968], [1.203, 8.525, 23.724], [9.947, 5.767, 25.49], [2.954, 9.641, 24.021], [6.465, 3.809, 16.349], [1.06, 6.541, 16.046], [9.895, 5.755, 14.308], [5.796, 4.89, 13.004], [7.723, 1.832, 15.883], [2.964, 8.458, 17.674], [4.321, 0.78, 20.209], [9.648, 1.423, 21.115], [0.113, 2.886, 12.146], [6.297, 10.115, 19.865], [4.84, 3.517, 19.935], [0.072, 0.549, 15.387], [6.344, 7.977, 17.43], [10.163, 3.522, 14.423], [2.951, 2.918, 18.419], [9.976, 3.761, 22.05], [9.432, 4.845, 12.02], [6.43, 7.551, 15.213], [7.498, 9.665, 15.574], [9.571, 7.295, 12.53], [8.587, 7.414, 17.666], [0.111, 8.774, 17.515], [2.822, 5.104, 15.529], [9.237, 9.48, 13.871], [4.467, 6.759, 15.95], [8.706, 4.121, 16.925], [10.124, 10.472, 19.454], [1.64, 9.904, 16.509], [6.429, 9.016, 21.946], [6.587, 0.547, 13.21]]}, "structure_after_r2SCAN": {"cell_angstrom": [10.5, 10.5, 31.0], "elements": "O O Si O O O O Si Si O O Si O O O Si O O Si Si Si O O Si O O O Si O O Si Si O O O O O Si Si O O O Si Si O O Si O O Si O O O O O O O O O Si O Si Si O O O O Si Si O O Si O Hf O Hf O Hf Hf O O Hf Hf O O O O Hf O O O O O O O Hf O Hf O Hf O Hf O O Hf O O Hf O O O Hf O Hf O O O O O Hf O O O Hf O O O O Hf Hf O Hf Hf Hf O O O Hf O O O O O Hf Gd O Gd Gd O O O O La Gd O O O O La O O Gd O O La O La La O O La Gd O O", "tags": "011101000101001110010010000011001100010010101110111010100001101011110111112211121121222211222112111112122111222222221111121112121221121222211222111111111111111111111111111111", "positions_angstrom": [[2.293, 9.936, 7.424], [7.692, 0.428, 10.608], [5.812, 7.855, 11.79], [3.957, 6.038, 13.178], [10.026, 10.475, 7.63], [1.457, 5.564, 13.257], [7.614, 9.796, 6.321], [3.198, 8.731, 6.83], [0.568, 2.601, 8.897], [5.516, 2.969, 14.036], [9.346, 1.275, 5.533], [4.136, 10.319, 11.931], [1.461, 1.271, 8.905], [9.196, 4.045, 5.664], [5.122, 0.354, 10.757], [6.682, 5.946, 9.919], [8.104, 6.502, 10.362], [6.15, 9.936, 8.476], [1.002, 10.329, 8.324], [5.832, 2.96, 10.281], [3.392, 6.002, 7.706], [3.493, 7.612, 7.983], [6.706, 7.309, 12.975], [0.441, 7.893, 6.03], [5.853, 1.203, 6.515], [0.282, 7.858, 7.671], [1.754, 5.787, 7.773], [6.083, 5.442, 6.972], [0.17, 6.448, 10.081], [6.572, 8.671, 10.637], [0.398, 6.431, 8.482], [9.341, 2.633, 6.453], [6.594, 4.362, 10.106], [4.264, 3.22, 10.672], [2.081, 8.043, 5.758], [0.166, 2.857, 7.355], [4.703, 9.292, 6.348], [3.122, 4.202, 9.996], [6.062, 10.117, 6.86], [10.09, 9.16, 5.449], [5.47, 0.768, 15.519], [6.029, 2.026, 8.975], [6.993, 0.532, 16.212], [9.2, 10.286, 6.224], [0.952, 9.343, 9.683], [1.704, 3.573, 9.624], [1.471, 9.208, 11.244], [9.614, 5.577, 7.886], [0.471, 9.771, 12.348], [5.427, 1.365, 14.006], [9.892, 2.63, 9.963], [6.267, 6.156, 8.415], [6.87, 0.509, 17.8], [4.55, 5.86, 6.505], [2.712, 10.267, 11.259], [10.116, 6.56, 5.518], [7.469, 5.895, 6.199], [5.995, 3.833, 6.976], [8.076, 2.392, 7.433], [6.398, 10.145, 10.032], [4.651, 8.828, 12.381], [9.087, 5.544, 6.309], [7.573, 1.273, 12.0], [3.85, 4.76, 8.676], [2.134, 7.759, 11.748], [4.087, 0.804, 13.229], [5.489, 6.462, 10.94], [2.566, 6.279, 12.321], [6.465, 2.39, 7.458], [6.655, 2.571, 11.623], [2.774, 5.384, 10.983], [9.47, 6.341, 11.263], [4.233, 3.594, 16.565], [8.421, 7.83, 21.444], [4.749, 0.416, 23.365], [8.241, 1.678, 24.944], [4.632, 8.372, 19.696], [10.031, 3.853, 18.47], [8.288, 2.594, 21.442], [6.487, 2.829, 25.373], [3.073, 9.062, 21.745], [4.654, 7.13, 17.854], [9.987, 4.263, 23.841], [6.324, 6.441, 20.865], [4.748, 5.666, 23.359], [9.994, 0.387, 25.318], [1.237, 0.421, 23.36], [4.743, 6.925, 24.941], [6.748, 1.289, 21.009], [8.208, 3.803, 19.739], [9.996, 8.078, 25.371], [8.244, 8.394, 23.558], [4.746, 8.392, 23.552], [6.114, 5.455, 18.086], [6.656, 5.368, 14.852], [4.742, 1.678, 24.944], [1.374, 8.256, 19.746], [4.882, 2.186, 21.344], [2.172, 0.456, 18.006], [1.059, 2.289, 21.417], [2.975, 6.5, 21.363], [1.238, 1.678, 24.942], [8.687, 7.337, 15.334], [1.238, 3.145, 23.551], [1.24, 6.929, 24.938], [10.0, 9.051, 21.806], [9.935, 6.583, 21.244], [9.879, 2.365, 15.955], [6.497, 0.387, 25.315], [4.741, 3.14, 23.549], [2.99, 5.636, 25.303], [9.994, 9.515, 23.844], [8.236, 5.671, 23.36], [2.989, 4.259, 23.838], [8.238, 3.144, 23.553], [1.232, 5.669, 23.358], [1.082, 3.294, 19.706], [3.004, 2.82, 21.772], [3.015, 5.808, 17.995], [2.914, 9.769, 19.656], [9.706, 1.851, 17.962], [2.991, 8.076, 25.369], [8.321, 8.676, 19.643], [4.65, 7.528, 21.552], [1.601, 0.561, 20.491], [6.492, 5.636, 25.317], [10.388, 5.884, 18.527], [6.491, 8.077, 25.374], [1.416, 7.027, 17.928], [6.496, 9.511, 23.846], [8.249, 0.42, 23.362], [1.186, 7.452, 21.561], [6.405, 4.708, 19.909], [6.49, 4.262, 23.843], [8.991, 1.422, 12.673], [9.988, 2.83, 25.371], [2.991, 0.386, 25.311], [8.242, 6.926, 24.945], [2.99, 2.827, 25.369], [0.965, 3.458, 16.929], [6.445, 3.735, 21.799], [1.243, 8.395, 23.547], [9.987, 5.637, 25.313], [2.994, 9.511, 23.844], [6.498, 3.806, 16.316], [1.126, 6.593, 15.957], [9.961, 5.782, 14.346], [5.888, 4.914, 12.958], [7.821, 1.885, 15.742], [3.014, 8.496, 17.716], [4.344, 0.687, 20.026], [9.681, 1.343, 20.946], [0.122, 2.977, 12.119], [6.358, 10.003, 19.658], [4.898, 3.412, 19.754], [0.112, 0.568, 15.316], [6.38, 8.066, 17.44], [10.206, 3.533, 14.349], [2.962, 2.817, 18.289], [10.004, 3.654, 21.889], [9.379, 4.907, 12.026], [6.415, 7.686, 15.151], [7.558, 9.722, 15.46], [9.628, 7.37, 12.49], [8.586, 7.216, 17.614], [0.148, 8.712, 17.393], [2.942, 5.185, 15.471], [9.303, 9.525, 13.818], [4.452, 6.951, 15.91], [8.803, 4.226, 16.837], [10.157, 10.408, 19.247], [1.69, 9.812, 16.325], [6.485, 8.899, 21.791], [6.628, 0.57, 13.148]]}, "run_times": ["melt and quench of 2 cells with the learned potential PET-MAD, 64 runs (174 atoms): 2,532 to 4,941 s each on 4 vCPUs (AMD EPYC, Intel Xeon).", "r²SCAN relaxation in VASP, 127 runs (174 atoms): 2,236 to 8,205 s each on 16 vCPUs (AMD EPYC, Intel Xeon).", "HSE06 single point in VASP, 4 runs (174 atoms): 1,864 to 2,504 s each on 16 vCPUs (AMD EPYC, Intel Xeon)."]}